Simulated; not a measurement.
{"formula": "YbPtIn4", "space_group": "Cmcm", "property": "Bader charges", "method": {"name": "r²SCAN, with Bader's analysis of the density", "program": "our DFT code", "known_error": "In our tests on over 100 crystals, our DFT code's and VASP's mean charges of an element differed by 0.01 e in the median, and by about 0.3 e at most, in perchlorates, where our DFT code's match a calculation with all the electrons."}, "notes": ["Sites are numbered by element in the order of the structure's list, and are given only where an element's atoms differ by 0.05 e or more.", "A Bader charge is not an oxidation state: in a salt it's usually smaller, and in an alloy it also counts how the atoms share the space.", "Our own script averages the atoms' charges, and gives any maximum of the density on a bond between two like atoms of a non-metal or metalloid to those atoms.", "Electrons between the atoms, as in an electride, count as an atom's unless the density has a maximum there.", "The values leave out spin–orbit coupling.", "The remaining notes are on the crystal's structure and ground state.", "r²SCAN binds trivalent Yb too weakly, by about 0.6 eV for each Yb atom beyond its usual error, and divalent YbCl₂ by 0.4, in our tests against measurement. It also puts Yb's filled 4f levels too high, which narrows the gap of a compound of divalent Yb or closes it."], "caution": "The crystal's structure or ground state is in some doubt; see the notes after the results.", "values": {"mean_charges_e": {"Yb": 1.39, "Pt": -1.52, "In": 0.03}, "charges_of_unlike_sites_e": {"In1": -0.31, "In2": -0.04, "In3": 0.24}, "mean_basin_volumes_Å3": {"Yb": 18.3, "Pt": 25.4, "In": 23.9}}, "structure": {"cell": {"a": 4.433, "b": 16.513, "c": 7.616}, "sites": [["Yb", "4c", 0, 0.3699, 0.25], ["Pt", "4c", 0, 0.7278, 0.25], ["In", "4a", 0, 0, 0], ["In", "4c", 0, 0.5633, 0.25], ["In", "8f", 0, 0.1816, 0.0482]], "relaxed_in": "r²SCAN", "starting_structure": "a measured one from the Crystallography Open Database"}, "ground_state": {"method": "r²SCAN", "program": "our DFT code", "energy_above_hull_meV_per_atom": 13, "magnetic_order": "none"}, "notes_on_the_results": {"notes": ["The remaining notes are on the crystal's structure and ground state.", "Spin–orbit coupling takes the ground state's density of states at the Fermi level from 0.46 to 0.83 per eV per atom. So large a change may come from a sharp peak, and is then unreliable."]}, "run_times": {"this_property": ["Our DFT code, r²SCAN single point with Bader charges (12 atoms, 360 k-points): 29 s on 16 vCPUs (AMD EPYC)."]}}